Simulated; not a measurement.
{"formula": "Ba2SbO2Se2", "space_group": "I4/mmm", "property": "electric field gradients and quadrupole couplings", "method": {"name": "r²SCAN", "program": "dft", "known_error": "In our tests on 74 crystals, 83 quadrupole couplings of various elements lay typically 10% from the measured ones, and within 25% four times in five, though small ones can be far off."}, "notes": ["The gradients are for atoms at rest. Vzz is the tensor's principal value of largest size. A coupling is the size of eQVzz/h, for the isotope's tabulated quadrupole moment Q (Stone, IAEA, INDC(NDS)-0833, 2021).", "Spin–orbit coupling is left out, which can move the gradients at and beside Sb. In our tests it moved some heavy elements' by next to nothing, and Bi's in Bi₂Se₃ by over half."], "caution": "Some of these results are doubtful; see the notes after them.", "structure": {"cell": {"a": 4.45, "c": 16.411}, "sites": [["Ba", "4e", 0, 0, 0.3781], ["Sb", "2a", 0, 0, 0], ["O", "4c", 0, 0.5, 0], ["Se", "4e", 0, 0, 0.1671]], "relaxed_in": "r²SCAN", "starting_structure": "a calculated one from the Alexandria database"}, "values": {"sites": {"Ba": {"Vzz_1e21_V_per_m2": 7.84, "asymmetry": 0.0, "isotope": "137Ba", "quadrupole_coupling_size_MHz": 44.7, "highest_NQR_line_MHz": 22.4}, "Sb": {"Vzz_1e21_V_per_m2": -16.8, "asymmetry": 0.0, "Vzz_axis": "along c", "isotope": "121Sb", "quadrupole_coupling_size_MHz": 221, "highest_NQR_line_MHz": 66.3}, "O": {"Vzz_1e21_V_per_m2": 12.8, "asymmetry": 0.13, "isotope": "17O", "quadrupole_coupling_size_MHz": 7.95, "highest_NQR_line_MHz": 2.38}, "Se": {"Vzz_1e21_V_per_m2": 28.4, "asymmetry": 0.0}}}, "ground_state": {"method": "r²SCAN", "program": "dft", "energy_above_hull_meV_per_atom": 129, "magnetic_order": "none"}, "notes_on_the_results": {"notes": ["By Löwdin's projections, Sb's p orbital along the axis of Vzz holds 0.80 electrons, and the two across it 0.59 each on average. These counts move charge from anions to cations, so they compare only between sites with like neighbours, and to about 0.03 electron. In our tests such counts followed large changes of a gradient, but not always those of about 10%.", "At Ba, O and Se, a coarser mesh of k-points may change the gradient by up to a quarter, or by 0.04 × 10²¹ V/m² where it is small."]}, "run_times": {"this_property": ["r²SCAN single point with electric field gradients (7 atoms, 2,700 k-points): 15 s on 16 vCPUs (Intel Xeon).", "r²SCAN single point with electric field gradients (7 atoms, 1,125 k-points): 23 s on 4 vCPUs (Intel Xeon).", "r²SCAN single point (7 atoms, 512 k-points): 24 s on 4 vCPUs (Intel Xeon).", "Together these used 7.1 vCPU-minutes."]}}